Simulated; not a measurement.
{"material": "amorphous SiO₂/largely crystalline HfO₂ with an oxide layer of 50% Ce and 50% Sc", "family": "dipole layers between amorphous silica and largely crystalline hafnia", "design": {"dopant": "Sc", "codopant": "Ce", "share": 50}, "added_cations_1e14_per_cm2": {"Ce": 3.63, "Sc": 3.63}, "method": "Learned potentials made this structure. NEP89 quenched the two films, and PET-MAD relaxed them, and then, with every mass set to 25 u, melted the middle of the stack at 5000 K, held it at 3200 K for 4.5 ps, cooled it to 1400 K in 9 ps and then to 100 K, and relaxed it. r²SCAN at 500 eV (PAW, Γ point, dipole correction) then relaxed it for up to 12 steps, towards 0.12 eV/Å. Atoms tagged 0 stayed where the potentials put them, and those tagged 2 moved as one body. The undoped stacks' and crystalline oxides' values were calculated beforehand in the DFT code, with the same PAW files. A threshold shift is the vacuum step of a blank, which is the same stack with a layer of HfO₂, less this stack's.", "check_against_measurements": "This method missed its check: for six elements, differences between mean shifts were 0.32 V off, where 0.25 was allowed and predicting no change gives 0.44. That supports a large change's direction, and not its size. The other quantities are unchecked. No measured shift was compared for Ce. Measured with Sc alone, in other stacks: −0.05 V for a whole film of its oxide, with fixed charge taken out (Adachi et al., ECS Transactions 11(4), 157, 2007).", "limits": "There is no silicon channel, gate metal or fixed charge, and the layer was put at the interface by hand. The potentials have no explicit long-range electrostatics. PET-MAD's energies favour large dipoles more than r²SCAN's do, so it probably exaggerates differences between layers. The slab's free faces can set its gap. The melt's height is fixed by an assumed volume for each oxide, which the added thickness mostly repeats.", "note": "This is one small glass. Its step scatters from glass to glass by 0.6 to 1.2 V, depending on the layer, so only the mean of many is a prediction. A state's shares are as the DFT code divides it among the atoms, and another division would give other shares.", "zero_of_the_shifts": "The blank only adds HfO₂ to HfO₂, which should shift nothing, yet its vacuum step lies 0.26 ± 0.05 V from that of the stack with no layer, for an unknown cause. So the zero of these shifts is unsure by about that much, and those from the blank were mostly more negative than the measured ones.", "threshold_shift_of_all_cells_V": {"mean": -0.417, "standard_error": 0.062, "cells": 126, "mean_from_the_stack_with_no_layer": -0.152}, "r2SCAN": {"vacuum_step_hafnia_less_silica_eV": -0.455, "slab_gap_eV": 1.467, "highest_filled_state_shares": {"O": 0.96, "Si": 0.0, "Hf": 0.04, "Sc": 0.0, "Ce": 0.0}, "lowest_empty_state_shares": {"O": 0.03, "Si": 0.0, "Hf": 0.0, "Sc": 0.0, "Ce": 0.96}, "threshold_shift_V": -0.69, "largest_force_left_eV_per_angstrom": 0.1, "dopants": {"Ce": {"effective_coordination_number": 4.42, "oxygen_bond_angstrom": 2.178, "share_of_its_oxygens_on_Si": 0.35, "share_of_its_oxygens_on_Hf": 0.53}, "Sc": {"effective_coordination_number": 5.48, "oxygen_bond_angstrom": 2.079, "share_of_its_oxygens_on_Si": 0.1, "share_of_its_oxygens_on_Hf": 0.9}}, "Si_O_Si_bridges": 43, "oxygens_on_one_Si": 10, "O_O_bonds": 0}, "structure_from_the_learned_potentials": {"cell_angstrom": [10.5, 10.5, 29.0], "elements": "O O O O O O O O O Si O O Si Si O Si Si Si O O O O O O O Si O O O O O Si O O O O O O O O O O Si Si Si O Si O O O Si O O O Si Si O O Si Si Si O Si O Si Si O O Si O Si Si O Hf O O Hf Hf Hf O O Hf Hf O O O O Hf O O O O Hf Hf Hf Hf Hf O O O O Hf Hf O O O Hf O Hf O O O Hf Hf O O Hf O O Hf O Hf O O O Hf Hf O O O O O O Hf O O O O O O O O O O O O O O Sc O O O O Sc O O Ce O O O Ce Sc Ce Sc O Ce", "tags": "0110111011010100010100100010011100100001110011011111110100010000010011112111221212211112112211111122211222221222112122222212122111112212221211111111111111111111111111", "positions_angstrom": [[2.528, 2.356, 7.784], [2.79, 5.981, 10.765], [8.436, 0.713, 10.094], [9.384, 2.866, 5.511], [2.815, 2.798, 12.429], [5.312, 8.433, 17.996], [6.279, 7.148, 15.421], [5.701, 1.542, 8.169], [4.072, 2.107, 10.164], [1.965, 7.142, 10.004], [9.777, 0.232, 5.781], [0.421, 6.897, 10.494], [1.121, 2.605, 8.558], [7.519, 1.216, 11.344], [4.651, 5.591, 5.241], [5.046, 5.304, 8.396], [5.757, 1.38, 6.556], [9.446, 9.987, 9.824], [10.267, 6.33, 7.597], [8.408, 1.375, 12.662], [6.161, 8.542, 7.899], [0.676, 4.146, 8.401], [4.414, 9.039, 12.936], [8.3, 8.687, 6.229], [2.06, 7.514, 8.382], [2.782, 2.344, 6.165], [9.558, 10.278, 15.224], [6.246, 7.569, 5.456], [6.214, 5.723, 7.364], [0.436, 10.177, 10.411], [2.436, 8.493, 10.774], [9.956, 5.828, 11.243], [2.756, 3.814, 5.477], [6.211, 10.37, 6.082], [6.321, 0.228, 11.988], [10.495, 1.789, 7.716], [9.468, 9.701, 8.235], [2.093, 6.323, 6.072], [4.251, 1.66, 5.943], [5.236, 8.99, 10.33], [1.429, 2.306, 10.115], [7.073, 7.156, 9.921], [6.706, 8.83, 6.402], [8.045, 3.649, 6.098], [5.583, 9.296, 11.89], [7.223, 2.113, 15.235], [3.29, 5.213, 6.06], [2.663, 0.446, 11.538], [0.064, 5.241, 12.649], [4.708, 6.684, 9.177], [2.739, 1.999, 11.05], [5.53, 4.062, 9.242], [8.83, 8.832, 10.761], [8.634, 6.491, 11.886], [1.117, 7.121, 7.111], [8.255, 3.328, 15.447], [1.428, 1.684, 5.516], [7.371, 4.934, 5.269], [9.78, 4.975, 8.363], [9.878, 5.275, 14.158], [6.162, 5.963, 5.758], [6.855, 2.518, 6.121], [9.676, 9.382, 6.665], [8.59, 4.231, 7.537], [10.389, 1.69, 6.085], [5.778, 7.879, 9.287], [3.717, 4.89, 7.59], [0.492, 8.458, 6.419], [7.835, 7.681, 11.234], [9.383, 4.994, 9.951], [5.487, 2.474, 9.512], [1.597, 9.715, 11.444], [3.546, 9.196, 23.759], [3.846, 4.538, 18.053], [3.498, 6.632, 17.155], [8.876, 5.747, 17.983], [1.797, 2.795, 23.328], [1.798, 8.044, 23.326], [7.976, 6.64, 16.195], [7.049, 6.755, 23.695], [1.58, 1.087, 15.233], [3.546, 5.38, 22.228], [5.297, 8.043, 23.327], [8.281, 8.168, 17.438], [8.788, 4.064, 14.108], [7.554, 4.509, 16.354], [7.149, 5.615, 20.114], [0.051, 0.13, 22.228], [0.193, 7.975, 19.259], [3.715, 9.708, 16.196], [0.045, 3.946, 23.752], [5.296, 9.51, 21.939], [10.438, 4.208, 17.615], [5.164, 1.841, 19.619], [5.268, 7.071, 19.609], [8.67, 1.577, 19.688], [4.596, 7.891, 16.1], [7.131, 8.142, 19.729], [0.048, 6.756, 23.695], [3.548, 1.506, 23.701], [1.798, 4.259, 21.937], [7.062, 9.624, 18.223], [3.693, 3.564, 14.049], [8.799, 9.514, 21.935], [1.799, 1.533, 21.747], [8.8, 6.785, 21.741], [8.797, 2.793, 23.321], [0.048, 9.198, 23.753], [7.169, 4.306, 18.561], [7.044, 3.944, 23.748], [5.294, 1.531, 21.741], [7.048, 1.504, 23.692], [8.942, 7.056, 19.565], [1.718, 6.743, 19.597], [5.297, 6.782, 21.743], [6.891, 2.856, 19.938], [5.295, 2.794, 23.322], [8.796, 4.263, 21.934], [8.803, 1.534, 21.739], [0.047, 5.379, 22.226], [1.8, 6.781, 21.743], [7.047, 0.128, 22.226], [5.526, 3.1, 17.771], [3.547, 3.947, 23.754], [8.594, 0.508, 17.974], [7.046, 5.38, 22.226], [3.547, 0.129, 22.232], [0.029, 5.585, 20.137], [9.14, 6.665, 14.604], [6.795, 8.258, 12.342], [3.63, 5.586, 19.974], [0.961, 2.59, 18.083], [1.8, 9.508, 21.935], [8.798, 8.046, 23.323], [3.398, 4.148, 16.07], [3.547, 6.754, 23.698], [0.048, 1.505, 23.698], [5.295, 4.261, 21.932], [1.819, 0.084, 18.117], [7.048, 9.196, 23.752], [7.04, 0.295, 20.058], [1.645, 5.302, 17.985], [3.361, 8.089, 19.621], [9.017, 3.359, 18.802], [3.142, 7.434, 14.714], [5.301, 0.507, 18.116], [10.481, 0.767, 20.107], [2.406, 5.143, 13.846], [3.585, 9.72, 18.437], [5.595, 5.643, 18.168], [0.298, 5.068, 15.549], [3.607, 0.419, 20.112], [9.584, 2.809, 16.25], [5.566, 1.44, 16.282], [6.589, 10.145, 16.019], [3.472, 2.933, 19.308], [2.868, 10.401, 14.247], [4.866, 4.891, 13.218], [4.382, 1.711, 14.705], [6.645, 2.358, 10.632], [7.869, 10.486, 14.304], [2.233, 5.817, 15.754], [0.196, 0.782, 16.863], [1.845, 1.528, 19.62], [1.296, 9.398, 12.983], [3.614, 6.521, 12.721]]}, "structure_after_r2SCAN": {"cell_angstrom": [10.5, 10.5, 29.0], "elements": "O O O O O O O O O Si O O Si Si O Si Si Si O O O O O O O Si O O O O O Si O O O O O O O O O O Si Si Si O Si O O O Si O O O Si Si O O Si Si Si O Si O Si Si O O Si O Si Si O Hf O O Hf Hf Hf O O Hf Hf O O O O Hf O O O O Hf Hf Hf Hf Hf O O O O Hf Hf O O O Hf O Hf O O O Hf Hf O O Hf O O Hf O Hf O O O Hf Hf O O O O O O Hf O O O O O O O O O O O O O O Sc O O O O Sc O O Ce O O O Ce Sc Ce Sc O Ce", "tags": "0110111011010100010100100010011100100001110011011111110100010000010011112111221212211112112211111122211222221222112122222212122111112212221211111111111111111111111111", "positions_angstrom": [[2.528, 2.356, 7.784], [2.731, 5.77, 10.578], [8.734, 0.861, 10.058], [9.384, 2.866, 5.511], [2.751, 2.442, 12.467], [5.344, 8.502, 17.675], [6.334, 7.231, 15.078], [5.701, 1.542, 8.169], [4.154, 2.23, 10.21], [1.959, 7.026, 9.955], [9.777, 0.232, 5.781], [0.393, 6.904, 10.382], [1.121, 2.605, 8.558], [7.717, 1.307, 11.248], [4.651, 5.591, 5.241], [5.046, 5.304, 8.396], [5.757, 1.38, 6.556], [9.576, 10.014, 9.801], [10.267, 6.33, 7.597], [8.535, 1.482, 12.602], [6.161, 8.542, 7.899], [0.676, 4.146, 8.401], [4.581, 9.326, 12.983], [8.3, 8.687, 6.229], [2.06, 7.514, 8.382], [2.782, 2.344, 6.165], [9.675, 10.244, 15.058], [6.246, 7.569, 5.456], [6.214, 5.723, 7.364], [0.633, 10.006, 10.184], [2.524, 8.258, 10.872], [9.96, 5.836, 11.167], [2.756, 3.814, 5.477], [6.211, 10.37, 6.082], [6.547, 0.248, 11.787], [10.495, 1.789, 7.716], [9.468, 9.701, 8.235], [2.093, 6.323, 6.072], [4.251, 1.66, 5.943], [5.236, 8.967, 10.351], [1.453, 2.263, 10.101], [7.197, 7.268, 9.871], [6.706, 8.83, 6.402], [8.045, 3.649, 6.098], [5.684, 9.393, 11.856], [7.338, 2.113, 15.034], [3.29, 5.213, 6.06], [2.878, 0.278, 11.165], [0.141, 5.25, 12.512], [4.785, 6.66, 9.256], [2.788, 1.885, 10.966], [5.587, 4.081, 9.216], [8.889, 8.98, 10.846], [8.684, 6.548, 11.839], [1.117, 7.121, 7.111], [8.304, 3.383, 15.232], [1.428, 1.684, 5.516], [7.371, 4.934, 5.269], [9.78, 4.975, 8.363], [9.946, 5.296, 14.006], [6.162, 5.963, 5.758], [6.855, 2.518, 6.121], [9.676, 9.382, 6.665], [8.59, 4.231, 7.537], [10.389, 1.69, 6.085], [5.828, 7.89, 9.299], [3.717, 4.89, 7.59], [0.492, 8.458, 6.419], [7.916, 7.769, 11.217], [9.346, 4.972, 9.931], [5.558, 2.503, 9.498], [1.739, 9.63, 11.299], [3.572, 9.315, 23.456], [3.889, 4.624, 17.799], [3.6, 6.73, 16.788], [8.89, 5.806, 17.695], [1.824, 2.914, 23.026], [1.824, 8.163, 23.024], [7.968, 6.679, 15.945], [7.075, 6.874, 23.392], [1.621, 1.322, 15.064], [3.573, 5.499, 21.925], [5.324, 8.162, 23.024], [8.288, 8.215, 17.175], [8.837, 4.112, 13.891], [7.534, 4.555, 16.081], [7.198, 5.721, 19.816], [0.077, 0.25, 21.925], [0.209, 8.06, 18.94], [3.64, 9.76, 15.912], [0.071, 4.065, 23.449], [5.322, 9.63, 21.636], [10.512, 4.332, 17.422], [5.208, 1.913, 19.338], [5.295, 7.162, 19.306], [8.688, 1.663, 19.399], [4.664, 8.029, 15.742], [7.142, 8.243, 19.456], [0.074, 6.876, 23.392], [3.575, 1.625, 23.398], [1.824, 4.379, 21.634], [7.078, 9.691, 17.953], [3.71, 3.543, 13.877], [8.826, 9.634, 21.632], [1.826, 1.652, 21.444], [8.827, 6.904, 21.438], [8.824, 2.912, 23.019], [0.074, 9.317, 23.45], [7.213, 4.377, 18.304], [7.071, 4.063, 23.445], [5.32, 1.651, 21.438], [7.075, 1.624, 23.389], [8.956, 7.146, 19.264], [1.744, 6.855, 19.307], [5.324, 6.902, 21.44], [6.924, 2.947, 19.677], [5.322, 2.913, 23.019], [8.823, 4.382, 21.631], [8.829, 1.654, 21.436], [0.073, 5.498, 21.924], [1.826, 6.901, 21.441], [7.074, 0.247, 21.923], [5.575, 3.161, 17.504], [3.574, 4.066, 23.452], [8.567, 0.614, 17.654], [7.073, 5.499, 21.924], [3.574, 0.248, 21.93], [0.06, 5.656, 19.798], [9.227, 6.697, 14.446], [6.826, 8.28, 12.307], [3.666, 5.693, 19.674], [1.032, 2.72, 17.852], [1.826, 9.627, 21.632], [8.825, 8.166, 23.02], [3.449, 4.204, 15.815], [3.573, 6.874, 23.396], [0.074, 1.624, 23.396], [5.321, 4.38, 21.63], [1.86, 0.2, 17.848], [7.074, 9.315, 23.449], [7.051, 0.392, 19.763], [1.746, 5.427, 17.698], [3.383, 8.174, 19.293], [9.06, 3.434, 18.548], [3.296, 7.384, 14.326], [5.33, 0.562, 17.832], [10.503, 0.858, 19.775], [2.498, 5.126, 13.532], [3.609, 9.804, 18.122], [5.64, 5.717, 17.89], [0.412, 5.088, 15.334], [3.645, 0.51, 19.814], [9.627, 2.92, 16.056], [5.673, 1.54, 16.077], [6.574, 10.156, 15.746], [3.528, 3.031, 19.046], [2.894, 10.642, 14.024], [4.937, 4.722, 12.936], [4.49, 1.766, 14.531], [6.794, 2.4, 10.523], [7.975, 10.492, 14.145], [2.327, 5.892, 15.464], [0.224, 0.904, 16.653], [1.897, 1.633, 19.351], [1.32, 9.575, 12.827], [3.77, 6.42, 12.439]]}, "run_times": ["melt and quench of 2 cells with the learned potential PET-MAD, 64 runs (166 atoms): 2,159 to 4,455 s each on 4 vCPUs (AMD EPYC, Intel Xeon).", "r²SCAN relaxation, 127 runs (166 atoms): 387 to 5,953 s each on 16 vCPUs (AMD EPYC, Intel Xeon).", "HSE06 single point, 4 runs (166 atoms): 468 to 1,099 s each on 16 vCPUs (AMD EPYC, Intel Xeon)."]}